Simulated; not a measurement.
{"formula": "Rh9IrZn2", "space_group": "P4/mmm", "property": "electric field gradients and quadrupole couplings", "method": {"name": "r²SCAN", "program": "dft", "known_error": "These runs use's own PAW data, which differ from the ground state's."}, "notes": ["The gradients are for atoms at rest. Vzz is the tensor's principal value of largest size. A coupling is the size of eQVzz/h, for the isotope's tabulated quadrupole moment Q (Stone, IAEA, INDC(NDS)-0833, 2021). A site's number counts its element's sites in the structure's order.", "Spin–orbit coupling is left out, which can move the gradients at and beside Ir. In our tests it moved some heavy elements' by next to nothing, and Bi's in Bi₂Se₃ by over half."], "caution": "Some of these results are doubtful; see the notes after them.", "values": {"sites": {"Rh1": {"Vzz_1e21_V_per_m2": -1.17, "asymmetry": 0.0}, "Rh2": {"Vzz_1e21_V_per_m2": -1.18, "asymmetry": 0.49}, "Rh3": {"Vzz_1e21_V_per_m2": -0.45, "asymmetry": 0.0}, "Rh4": {"Vzz_1e21_V_per_m2": -1.19, "asymmetry": 0.36}, "Ir": {"Vzz_1e21_V_per_m2": -1.51, "asymmetry": 0.0, "Vzz_axis": "along c", "isotope": "191Ir", "quadrupole_coupling_size_MHz": 29.9, "highest_NQR_line_MHz": 14.9}, "Zn": {"Vzz_1e21_V_per_m2": 0.39, "asymmetry": 0.0, "isotope": "67Zn", "quadrupole_coupling_size_MHz": 1.14, "highest_NQR_line_MHz": 0.342}}}, "structure": {"cell": {"a": 3.8, "c": 11.403}, "sites": [["Rh", "1a", 0, 0, 0], ["Rh", "2e", 0, 0.5, 0.5], ["Rh", "2g", 0, 0, 0.3334], ["Rh", "4i", 0, 0.5, 0.1648], ["Ir", "1c", 0.5, 0.5, 0], ["Zn", "2h", 0.5, 0.5, 0.335]], "relaxed_in": "r²SCAN", "starting_structure": "a calculated one from the Alexandria database"}, "ground_state": {"method": "r²SCAN", "program": "dft", "energy_above_hull_meV_per_atom": 49, "magnetic_order": "none"}, "notes_on_the_results": {"notes": ["At Ir, a coarser mesh of k-points changes the gradient by 22%.", "By Löwdin's projections in the DFT code, Ir's d orbitals hold 7.80 electrons, and dxy + dx²−y² − (dxz + dyz)/2 − dz² is +0.01, with z along the axis of Vzz. These counts move charge from anions to cations, so they compare only between sites with like neighbours, and to about 0.03 electron. A positive imbalance makes Vzz more positive, but uneven p orbitals, which aren't counted, often outweigh it.", "The gradient at Ir is less sure than the known error says.", "At Rh1, Rh2, Rh3, Rh4 and Zn, a coarser mesh of k-points may change the gradient by up to a quarter, or by 0.04 × 10²¹ V/m² where it is small."]}, "run_times": {"this_property": ["r²SCAN single point with electric field gradients (12 atoms, 1,152 k-points): 85 s on 4 vCPUs (Intel Xeon).", "r²SCAN single point with electric field gradients on a coarser k-mesh as a check (12 atoms, 486 k-points): 27 s on 4 vCPUs (Intel Xeon).", "r²SCAN single point (12 atoms, 486 k-points): 30 s on 4 vCPUs (Intel Xeon).", "Together these used 9.5 vCPU-minutes."]}}